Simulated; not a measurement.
{"formula": "RbAsClF3", "space_group": "P-1", "property": "orbital make-up of the electronic states", "method": {"name": "r²SCAN, with Löwdin's projections of the states", "program": "our DFT code", "known_error": "In our tests on 61 crystals, our DFT code and VASP agreed within 0.05 eV on a centre and 1 point on a share nine times in ten, but another choice of orbitals often changes a share by 10 to 60% of itself, and typically moves a centre by 0.1 eV, or by 0.3 for an early metal's d and 0.7 for a metal's p."}, "notes": ["Our DFT code projects the states on free atoms' orbitals, made orthogonal by Löwdin's method, and our own script averages over energy, so counts and shares are approximate.", "A shell's centre is the mean energy of the middle 80% of its filled states, over all its element's atoms, and its marks are the means around their 10% and 90% points. Its count includes its share of the bonds, so a formally empty shell has one too.", "What a shell has below the lowest energy that is counted, as in the 2s bands of N, O and F, is left out, so its count can be short.", "Energies are from the valence-band top, and states are counted down to −12 eV, or −17 for Rb 4p and As 4s. A shell may have gaps between its marks, so its centre is a mean and needn't be a level. Weight in a distant band can pull a mark far out, and the centre too.", "The shares of the highest filled and the lowest empty state are means over any states that are degenerate with them. Those within 0.3 eV can differ, since a flatter band nearby can outweigh that state.", "The rest of the states lies in shells that aren't named, such as most elements' outer s, or in no orbital, as between the atoms. Most metals' empty p shells aren't projected on, so their neighbours' counts and shares take in part of that weight.", "These states are calculated without spin–orbit coupling, which would split Rb 4p.", "The remaining notes are on the crystal's structure and ground state.", "The gap of a halide in r²SCAN is typically 25 to 35% too narrow, by our tests."], "structure": {"cell": {"a": 4.626, "b": 7.546, "c": 8.301, "alpha": 112.45, "beta": 99.58, "gamma": 104.65}, "sites": [["Rb", "2i", 0.0164, 0.3322, 0.1867], ["As", "2i", 0.348, 0.1558, 0.7084], ["Cl", "2i", 0.4521, 0.7732, 0.5774], ["F", "2i", 0.2448, 0.7553, 0.1943], ["F", "2i", 0.2985, 0.1278, 0.9089], ["F", "2i", 0.3634, 0.4149, 0.8052]], "relaxed_in": "r²SCAN", "starting_structure": "a calculated one from the Open Quantum Materials Database"}, "values": {"filled_shells": {"Rb 4p": {"electrons_per_atom": 6.0, "centre_eV": -8.52, "lower_mark_eV": -8.6, "upper_mark_eV": -8.4}, "As 4s": {"electrons_per_atom": 1.6, "centre_eV": -7.29, "lower_mark_eV": -10.3, "upper_mark_eV": -0.5}, "As 4p": {"electrons_per_atom": 1.4, "centre_eV": -4.54, "lower_mark_eV": -6.0, "upper_mark_eV": -1.0}, "Cl 3p": {"electrons_per_atom": 5.6, "centre_eV": -0.67, "lower_mark_eV": -2.0, "upper_mark_eV": -0.1}, "F 2p": {"electrons_per_atom": 5.6, "centre_eV": -4.25, "lower_mark_eV": -6.8, "upper_mark_eV": -2.9}}, "shares_within_0.3_eV_of_the_valence_band_top_percent": {"Cl 3p": 71, "As 4s": 12, "F 2p": 10, "As 4p": 5, "the rest": 2}, "shares_within_0.3_eV_of_the_conduction_band_bottom_percent": {"As 4p": 65, "F 2p": 14, "Cl 3p": 5, "As 4s": 1, "the rest": 15}, "shares_of_the_highest_filled_state_percent": {"Cl 3p": 74, "As 4s": 12, "F 2p": 9, "As 4p": 5, "the rest": 1}, "shares_of_the_lowest_empty_state_percent": {"As 4p": 67, "F 2p": 15, "Cl 3p": 5, "As 4s": 3, "the rest": 11}}, "ground_state": {"method": "r²SCAN", "program": "our DFT code", "energy_above_hull_meV_per_atom": 0, "magnetic_order": "none"}, "notes_on_the_results": {"notes": ["The highest energy at which Rb 4p holds most of the states is −8.37 eV, and the next band begins 2.10 eV above that."]}, "run_times": {"this_property": ["Our DFT code, r²SCAN single point with density of states (12 atoms, 96 k-points, 936-point k-mesh for the density of states): 26 s on 16 vCPUs (AMD EPYC)."]}}